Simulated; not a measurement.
{"formula": "La3FeAl3Si2", "space_group": "P-62m", "property": "electric field gradients and quadrupole couplings", "method": {"name": "r²SCAN", "program": "dft", "known_error": "These runs use the DFT code's usual PAW data, as the ground state did."}, "notes": ["The gradients are for atoms at rest. Vzz is the tensor's principal value of largest size. A coupling is the size of eQVzz/h, for the isotope's tabulated quadrupole moment Q (Stone, IAEA, INDC(NDS)-0833, 2021).", "The remaining notes are on the crystal's structure and ground state.", "r²SCAN puts the magnetic metals Cr, Fe and Co too low in energy beside many of their compounds, so one that has been made can seem unstable, most of all where that element is among its competing phases.", "r²SCAN can give a metal moments that are too large, or that the real one lacks, and can choose the wrong order."], "caution": "Some of these results are doubtful; see the notes after them.", "values": {"sites": {"La": {"Vzz_1e21_V_per_m2": 8.07, "asymmetry": 0.34, "isotope": "139La", "quadrupole_coupling_size_MHz": 40.2, "highest_NQR_line_MHz": 8.52}, "Fe": {"Vzz_1e21_V_per_m2": -5.19, "asymmetry": 0.53}, "Al": {"Vzz_1e21_V_per_m2": -2.19, "asymmetry": 0.1, "Vzz_axis": "along c", "isotope": "27Al", "quadrupole_coupling_size_MHz": 7.76, "highest_NQR_line_MHz": 2.32}, "Si": {"Vzz_1e21_V_per_m2": -4.63, "asymmetry": 0.03}}}, "structure": {"cell": {"a": 7.217, "c": 4.399}, "sites": [["La", "3f", 0.4075, 0, 0], ["Fe", "1a", 0, 0, 0], ["Al", "3g", 0.7767, 0, 0.5], ["Si", "2d", "1/3", "2/3", 0.5]], "relaxed_in": "r²SCAN", "starting_structure": "a calculated one from the Alexandria database"}, "ground_state": {"method": "r²SCAN", "program": "dft", "energy_above_hull_meV_per_atom": 88, "magnetic_order": "antiferromagnetic"}, "notes_on_the_results": {"notes": ["At La, Fe and Si, a coarser mesh of k-points may change the gradient by up to a quarter, or by 0.04 × 10²¹ V/m² where it is small.", "The gradients are those of the magnetic state, whose order, uneven filling of the orbitals or slight distortion can give a site a gradient or an asymmetry that the structure's symmetry forbids. Where it makes a site's atoms differ, the largest is given. Vzz runs from −2.19 to −2.05 at Al and from +6.41 to +8.07 at La. An NQR line leaves out the hyperfine field of that order, which would split it.", "The remaining notes are on the crystal's structure and ground state.", "In its magnetic order, a distortion strains the crystal by up to 0.3% and shifts atoms by up to 0.01 Å, which is averaged out in the structure that is given."]}, "run_times": {"this_property": ["r²SCAN single point with electric field gradients (18 atoms, 576 k-points, spin-polarised): 4.4 min on 16 vCPUs (Intel Xeon).", "r²SCAN single point with electric field gradients on a coarser k-mesh as a check (18 atoms, 240 k-points, spin-polarised): 4.6 min on 4 vCPUs (Intel Xeon).", "Together these used 89 vCPU-minutes."]}}